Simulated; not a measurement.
{"formula": "Mn3Fe2Nb(PO4)6", "space_group": "P1", "property": "effective masses", "method": {"name": "r²SCAN+U without spin–orbit coupling or phonons, as the bare bands' conductivity masses, averaged over each edge's carriers at 300 K", "program": "The DFT code and BoltzTraP2 26.3.1"}, "notes": ["A carrier's mass is the harmonic mean over directions.", "The distance to the next band is the least at one k-point, among the states within 0.1 eV of the edge.", "The moments are held in their order, which a real crystal may have lost at 300 K. Another order, even of nearly the same energy, can halve or double a heavy mass.", "Values are capped at 50 mₑ. A heavier mass is only rough, and the interpolation's noise can make it far too light.", "These masses can depend strongly on the U, and with the same U two codes differed by a quarter in one of our tests. Real carriers in such a crystal may hop as small polarons, which are left out.", "The remaining notes are on the crystal's structure and ground state.", "In our tests on oxides, the gap in r²SCAN with a U missed measured ones by 0.5 eV on average, and was about as often too wide as too narrow.", "r²SCAN+U can choose the wrong magnetic order, or give one to a crystal that really has none.", "With a U, an order of the d orbitals can distort a crystal far more than it really does."], "caution": "Some of these results are doubtful; see the notes after them.", "values": {"electron_mass_mₑ": 1.4, "electron_masses_by_direction_mₑ": {"at 18° from [110]": 0.89, "at 19° from [1−10]": 0.95, "normal to the ab plane": "over 50"}, "electron_density_of_states_mass_mₑ": 2.1, "effective_density_of_conduction_states_at_300_K_per_cm3": 7.4e+19, "distance_to_the_next_conduction_band_of_its_spin_eV": 0.36, "hole_mass_mₑ": "over 50", "hole_masses_by_direction_mₑ": {"at 6° from b": "over 50", "at 4° from a": "over 50", "at 4° from the normal to the ab plane": "over 50"}, "hole_density_of_states_mass_mₑ": 20, "effective_density_of_valence_states_at_300_K_per_cm3": 2.2e+21, "distance_to_the_next_valence_band_of_its_spin_eV": 0.35}, "structure": {"cell": {"a": 8.238, "b": 8.514, "c": 8.633, "alpha": 60.82, "beta": 62.09, "gamma": 89.42}, "sites": [["Mn", "1a", 0, 0, 0], ["Mn", "1a", 0.1359, 0.6974, 0.5899], ["Mn", "1a", 0.5053, 0.4986, 0.9981], ["Fe", "1a", 0.0858, 0.378, 0.2552], ["Fe", "1a", 0.5721, 0.851, 0.2904], ["Nb", "1a", 0.6398, 0.211, 0.5767], ["P", "1a", 0.2921, 0.3951, 0.504], ["P", "1a", 0.317, 0.8092, 0.788], ["P", "1a", 0.3285, 0.1098, 0.074], ["P", "1a", 0.8146, 0.8793, 0.8067], ["P", "1a", 0.8187, 0.6064, 0.501], ["P", "1a", 0.8256, 0.3082, 0.0838], ["O", "1a", 0.0029, 0.4599, 0.8916], ["O", "1a", 0.0135, 0.6678, 0.4638], ["O", "1a", 0.126, 0.247, 0.7119], ["O", "1a", 0.1401, 0.0397, 0.107], ["O", "1a", 0.1425, 0.855, 0.9058], ["O", "1a", 0.2742, 0.4175, 0.3264], ["O", "1a", 0.3131, 0.6186, 0.9536], ["O", "1a", 0.3152, 0.2786, 0.0975], ["O", "1a", 0.3303, 0.5883, 0.4761], ["O", "1a", 0.3325, 0.7979, 0.6092], ["O", "1a", 0.3804, 0.962, 0.2192], ["O", "1a", 0.4829, 0.3412, 0.48], ["O", "1a", 0.4908, 0.1789, 0.8432], ["O", "1a", 0.4994, 0.9677, 0.6732], ["O", "1a", 0.6303, 0.7305, 0.923], ["O", "1a", 0.6368, 0.351, 0.117], ["O", "1a", 0.6545, 0.5326, 0.7176], ["O", "1a", 0.7833, 0.7581, 0.338], ["O", "1a", 0.8072, 0.1153, 0.1086], ["O", "1a", 0.8084, 0.9013, 0.9765], ["O", "1a", 0.8153, 0.0748, 0.6454], ["O", "1a", 0.8344, 0.4402, 0.4615], ["O", "1a", 0.8384, 0.2758, 0.2761], ["O", "1a", 0.9925, 0.8439, 0.6769]], "relaxed_in": "r²SCAN+U (U = 1.7 eV on Mn and 2.5 eV on Fe)", "starting_structure": "a calculated one from the Materials Project"}, "ground_state": {"method": "r²SCAN+U", "program": "dft", "energy_above_hull_meV_per_atom": 65, "magnetic_order": "antiferromagnetic"}, "notes_on_the_results": {"notes": ["Electrons: 0.89 mₑ at 18° from [110], 0.95 at 19° from [1−10] and 21000 normal to the ab plane, with a harmonic mean of 1.38. Their density-of-states mass, with all bands and valleys, is 2.06 mₑ. At the edge's own wavevector, the next band of its spin lies 0.44 eV higher. Among the states within 0.1 eV of the edge, that vertical distance falls to about 0.36 eV.", "Holes: 34000 mₑ at 6° from b, 37000 at 4° from a and over 100000 at 4° from the normal to the ab plane, with a harmonic mean of 47000. Their density-of-states mass, with all bands and valleys, is 19.6 mₑ. At the edge's own wavevector, the next band of its spin lies 0.40 eV lower. Among the states within 0.1 eV of the edge, that vertical distance falls to about 0.35 eV.", "The gap of these bands, 0.79 eV, is well under HSE06's, 1.69, but HSE06 can overstate the gaps of such compounds, so either may be the nearer.", "The magnetic cell is twice as large as the crystal's primitive cell. That folds the bands, so the next band can be the same one, brought from another wavevector.", "A check of the slopes at some points suggests that the interpolation makes the holes about 8% too light.", "The remaining notes are on the crystal's structure and ground state.", "The crystal's relaxation began in space group R3 with 36 atoms in the primitive cell, and didn't keep that symmetry."], "on_the_method": {"known_error": "We have no test on magnets or on bands as narrow as its holes', whose masses depend strongly on the functional and the U, and whose real carriers often hop as small polarons."}}, "run_times": {"this_property": ["r²SCAN+U single point with band energies, 10 runs (72 atoms, 72 k-points, spin-polarised): from 4.2 min (bands at 1 k-point) to 16 min (bands at 160 k-points) on 16 vCPUs (AMD EPYC), summing to 96 min.", "BoltzTraP2, band interpolation and Boltzmann transport (72 atoms, 12 bands, 505 irreducible k-points): 3 s on 4 vCPUs (Intel Xeon).", "Together these used 26 vCPU-hours."]}}